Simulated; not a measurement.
{"formula": "Ta4AlC3", "space_group": "P6_3/mmc", "property": "dilute substitutional solute", "of": {"solute": "Co"}, "method": {"name": "r²SCAN supercell, relaxed in a fixed cell and corrected for its strain", "program": "dft", "known_error": "In pure non-magnetic metals, plain r²SCAN missed 22 measured heats of solution by 0.13 eV on average and up to 0.5, 32 changes of volume by 0.6 Å³ and up to 3.8, with transition metals' the worst, and 18 bindings with a vacancy by 0.07 eV and up to 0.2, and all three heats at saturation were 0.3 to 0.7 eV too high; no compound was checked."}, "notes": ["Those differ slightly, which adds to the error of any difference between the runs, and can by itself fail a check.", "One atom of Co took the place of one of Al or Ta or C in a supercell of 112 atoms that repeats every 8.3 Å, and the atoms were relaxed in the fixed cell. Each of five unlike sites was calculated.", "An element's sites are numbered in the order in which the structure lists them.", "The values leave out spin–orbit coupling."], "caution": "Some of these results are doubtful; see the notes after them.", "values": {"replaces": "Al", "heat_of_solution_from_its_element_eV": 0.51, "chemical_potential_of_the_replaced_atom_for_that_heat_from_its_element_eV": -0.16, "heat_of_solution_at_saturation_eV": 1.54, "change_of_volume_Å3_per_solute_atom": -2.0, "solute_moment_μB": 1.9}, "structure": {"cell": {"a": 3.125, "c": 24.167}, "sites": [["Ta", "4e", 0, 0, 0.1574], ["Ta", "4f", "1/3", "2/3", 0.0553], ["Al", "2c", "1/3", "2/3", 0.25], ["C", "2a", 0, 0, 0], ["C", "4f", "1/3", "2/3", 0.6079]], "relaxed_in": "r²SCAN", "starting_structure": "a measured one from the Crystallography Open Database"}, "ground_state": {"method": "r²SCAN", "program": "dft", "energy_above_hull_meV_per_atom": 4, "magnetic_order": "none"}, "notes_on_the_results": {"notes": ["Its heat of solution on Al is 0.51 eV, counted from ferromagnetic fcc Co (space group Fm-3m, lower in r²SCAN than its usual form). That is for the growth of the host that favours the solute most, with a chemical potential, counted from the element at 0 K, of −0.16 eV for Al, in equilibrium with solid TaAl₃ from the Materials Project, solid Ta₆C₅ (structure by analogy) and solid Ta₃AlC₂ from the Materials Project. The heat would be 1.05 eV on Ta1, 1.91 eV on Ta2, 2.68 eV on C1 and 3.04 eV on C2, in the growth that favours each. At saturation the heat on Al is 1.54 eV, with chemical potentials, counted from the elements at 0 K, of −1.04 eV for Co and −0.16 eV for Al, in equilibrium with solid TaAl₃ from the Materials Project, solid Ta₆C₅ (structure by analogy), solid Ta₃AlC₂ from the Materials Project and solid Co₂Al₅ from the Materials Project. That heat depends on how stable solid Ta₆C₅ really is, for which only a predicted structure was used. The higher the heat at saturation, the less dissolves. r²SCAN puts the magnetic metal Co too low in energy beside many of its compounds, so a heat that is counted from it may be some tenths of an eV too high, above all where the solute loses its moment.", "With the Co on Al, relaxing moves the nearest atoms: 6 Ta by 0.01 Å inwards; 6 Al by 0.08 Å inwards on average. The Co ends 0.06 Å off the site, and as nearest neighbours has 6 Ta at 2.83 to 2.88 Å and 6 Al at 2.96 to 3.12 Å. By the cell's stress and the host's bulk modulus, each atom of Co would shrink the crystal by 2.0 Å³, or 16% of a mean atom's volume. The Co has a moment of 1.89 μB. A real solute's may fluctuate or be screened, which this calculation can't show, and its size and heat depend on it. The cell has a net moment of 1.78 μB, along the solute's.", "On Ta1 the Co would change the volume by −3.2 Å³, has a moment of 1.29 μB, and has 3 C at 2.03 Å. On Ta2 it would change the volume by −3.9 Å³, has a moment of 1.78 μB, and has 6 C at 2.12 to 2.40 Å. On C1 it would change the volume by +4.4 Å³, has next to no moment, and has 6 Ta at 2.31 Å. On C2 it would change the volume by +7.1 Å³, has next to no moment, and has 6 Ta at 2.26 to 2.35 Å.", "No site between the atoms was calculated. Each cell was relaxed again after the Co had been pushed 0.3 Å off its place, so that no symmetry could hold it. That lowered the cell's energy by 0.14 eV for the lone Co on Al, and the results above are for that form. A lower form may still have been missed. Zero-point motion and the entropy of vibrations are left out.", "The remaining notes are on the crystal's structure and ground state.", "Learned potentials relaxed some other structures of this formula and put them higher, and DFT didn't calculate them, so one may still be lower."]}, "run_times": {"this_property": ["Choice of a supercell, 2 runs: 1 s each on 16 vCPUs (AMD EPYC).", "r²SCAN single point (16 atoms, 1,029 k-points): 64 s on 16 vCPUs (AMD EPYC).", "r²SCAN single point, 11 runs: from 58 s (16 atoms, 1,029 k-points) to 11 min (112 atoms, 32 k-points, spin-polarised) on 16 vCPUs (AMD EPYC), summing to 40 min.", "r²SCAN single point (112 atoms, 147 k-points, spin-polarised): 29 min on 32 vCPUs (Intel Xeon).", "r²SCAN relaxation in a fixed cell, 22 runs (112 atoms, 32 k-points): from 58 s (5 steps) to 14 min (spin-polarised, 5 steps) on 16 vCPUs (AMD EPYC), summing to 87 min.", "r²SCAN single point, 2 runs (112 atoms, spin-polarised): 11 min (32 k-points) and 35 min (147 k-points) on 16 vCPUs (AMD EPYC).", "r²SCAN relaxation in a fixed cell (112 atoms, 32 k-points, spin-polarised, 5 steps): 32 min on 16 vCPUs (AMD EPYC).", "Together these used 70 vCPU-hours.", "Its runs, timed or not, include those on the perfect crystal, but not any shared ones behind its elements' energies and its competing phases."]}}